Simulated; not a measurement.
{"conductor": "Ag (fcc)", "space_group": "Fm-3m (225)", "shape": "a free-standing wire along [100]", "atoms_in_the_bare_cut's_repeat": "Ag21", "nominal_diameter_nm_at_r²SCAN's_lattice": 1.06, "series": ["The wires of Ag (fcc) along [100]"], "about": "The ballistic conductance counts the channels that are open along the current, with the atoms at rest. It's the most that this perfect periodic structure could pass, with ideal contacts, and isn't a resistivity: a real line conducts far less once it's longer than a mean free path, and roughness can scatter its surface's states most.", "method": "Plane-wave PAW DFT in VASP, in r²SCAN, PBEsol, RPBE and PBEsol+SOC, at 450 eV, with the datasets Ag, about 11 Å of vacuum and no dipole correction. The structure is r²SCAN's, and in PBEsol and RPBE it's scaled evenly to that method's own bulk volume, without being relaxed again. PBEsol+SOC adds spin–orbit coupling to PBEsol's converged potential, without further self-consistency. The self-consistent run, which gives the work function, has a Gaussian smearing of 0.06 eV, and k-points that span 60 Å or more. In its fixed potential we took the bands and their slopes at 42 k-points in r²SCAN, on a mesh that is 3 times as fine near the Fermi level. Our own script then continued each level linearly across its cell of that mesh, found the chemical potential at 300 K, and averaged the number of open channels over the electrons' energies. The bulk's values are calculated likewise, along the same direction. The nominal diameter and cross-section are those of a cylinder that holds the conductor's atoms at the bulk's mean volume for an atom. The excess energy is at 0 K, over as much of the bulk crystal as its atoms make. 1 fΩ m² is 10⁻¹⁵ Ω m², and one quantum is 77.5 µS.", "structure_found_by": "Of the round cuts of about this diameter through the crystal, we took the one that breaks the fewest bonds for its girth, by a count of bonds and not by DFT. It keeps r²SCAN's bulk lattice along its axis, in the shortest repeat. PBEsol relaxed all its atoms, both as cut and from a shaken start with no symmetry. The shaken one ended no lower, to within 7 meV, so r²SCAN then relaxed the other. Longer repeats and other packings weren't searched, so it needn't be the lowest form, and a real wire might reconstruct or break up. r²SCAN's relaxation has 0.1 eV of smearing, and k-points that span 40 Å or more. With those it also tried a start with parallel moments and one with mixed signs. No moment of 0.1 μB stayed that lowers the cell by 3 meV, so the final runs start with no spin. r²SCAN was also searched again with its final run's settings, from parallel and mixed moments, and the lowest settled state is taken if it's over 3 meV lower, in that method alone and with no further relaxation.", "tests": "Our sums gave free electrons' exact conductance within 1% in one, two and three dimensions, but they can miscount at a node or a small gap, usually upwards, unless the mesh there is very fine. Several metals' bulk conductances are within about 1% of those that a second code, our DFT code, gave by another method, and CoSi's and CuAl2's within 3%. A finer mesh moved most tested bulks' by at most about 1%. In six wires, of Cu, Ru, Mo, NiAl, CoSi and NbAs, a cutoff of 600 eV, 5 Å more vacuum or denser k-points in the self-consistent run moved r²SCAN's conductance by at most 1.3%, its excess energy by 0.2% and its work function by 0.09 eV (2%). Two other settings matter more. ", "lab_check": "The conductance hasn't been checked against measurements. The work functions missed our check, on 24 clean faces of ten elements, in films of 1.5 nm or more, against Derry, Kern and Worth's recommended values (as arXiv:1902.07811 quotes them). On average r²SCAN's were 0.28 eV (5.9%) off, PBEsol's 0.20 eV (4.2%) and RPBE's 0.41 eV (8.7%), mostly too low, where our mark was 5%. Their changes between faces were 38 to 43% off, against a mark of 35%, though about 89% had the right sign.", "results": {"r²SCAN": {"ballistic_conductance_along": {"[100]": {"in_quanta_of_2e2_over_h": 9.89, "per_area_of_the_cross_section_per_fOhm_m2": 0.866, "the_bulk's_per_fOhm_m2": 0.856, "over_the_bulk's": 1.01, "quanta_with_the_chemical_potential_shifted_by_eV": {"-0.2": 9.32, "-0.1": 9.92, "+0.1": 8.4, "+0.2": 7.64}, "conductivity_over_the_bulk's_if_all_states_had_one_lifetime": 0.795}}, "density_of_states_at_the_chemical_potential_per_eV_and_atom_of_the_conductor": 0.292, "the_bulk's_density_of_states": 0.258, "work_function_eV": 4.07, "excess_energy_eV_per_atom": 0.459, "excess_energy_per_nominal_surface_J_m2": 1.13}, "PBEsol": {"lengths_scaled_by": 0.9872, "ballistic_conductance_along": {"[100]": {"in_quanta_of_2e2_over_h": 9.9, "per_area_of_the_cross_section_per_fOhm_m2": 0.889, "the_bulk's_per_fOhm_m2": 0.87, "over_the_bulk's": 1.02, "quanta_with_the_chemical_potential_shifted_by_eV": {"-0.2": 9.14, "-0.1": 9.91, "+0.1": 8.49, "+0.2": 7.91}, "conductivity_over_the_bulk's_if_all_states_had_one_lifetime": 0.8}}, "density_of_states_at_the_chemical_potential_per_eV_and_atom_of_the_conductor": 0.305, "the_bulk's_density_of_states": 0.262, "work_function_eV": 4.22, "excess_energy_eV_per_atom": 0.49, "excess_energy_per_nominal_surface_J_m2": 1.24}, "RPBE": {"lengths_scaled_by": 1.0253, "ballistic_conductance_along": {"[100]": {"in_quanta_of_2e2_over_h": 9.76, "per_area_of_the_cross_section_per_fOhm_m2": 0.813, "the_bulk's_per_fOhm_m2": 0.822, "over_the_bulk's": 0.988, "quanta_with_the_chemical_potential_shifted_by_eV": {"-0.2": 8.92, "-0.1": 9.88, "+0.1": 7.82, "+0.2": 7.26}, "conductivity_over_the_bulk's_if_all_states_had_one_lifetime": 0.764}}, "density_of_states_at_the_chemical_potential_per_eV_and_atom_of_the_conductor": 0.321, "the_bulk's_density_of_states": 0.284, "work_function_eV": 3.93, "excess_energy_eV_per_atom": 0.295, "excess_energy_per_nominal_surface_J_m2": 0.69}, "PBEsol+SOC": {"lengths_scaled_by": 0.9872, "ballistic_conductance_along": {"[100]": {"in_quanta_of_2e2_over_h": 9.42, "per_area_of_the_cross_section_per_fOhm_m2": 0.847, "the_bulk's_per_fOhm_m2": 0.87, "over_the_bulk's": 0.973, "quanta_with_the_chemical_potential_shifted_by_eV": {"-0.2": 9.09, "-0.1": 9.88, "+0.1": 7.27, "+0.2": 7.69}, "conductivity_over_the_bulk's_if_all_states_had_one_lifetime": 0.737}}, "density_of_states_at_the_chemical_potential_per_eV_and_atom_of_the_conductor": 0.302, "the_bulk's_density_of_states": 0.263}}, "agreement_on_the_conductance_per_area": {"[100]": {"range_across_methods_as_percent_of_their_mean": 9, "it_is": "within 3% of the bulk's in at least one method"}}, "inside_the_wire": {"about": "In r²SCAN. The shares of the conductance along [100] weigh each state by its projections on the atoms' spheres, which favour d orbitals.", "a_bond_joins_atoms_of_the_ideal_cut_within_A": 3.48, "percent_of_the_bulk's_bonds_lost": 27, "mean_change_in_a_bond's_length_percent": -1.4, "widest_distance_across_between_nuclei_A": 8.9, "percent_of_atoms_that_lost_a_bond": 76, "percent_of_the_conductance_on_those": 77}, "structure_in_r²SCAN": {"repeat_A": [[4.105, 0.0, 0.0]], "currents'_directions": {"[100]": [1.0, 0.0, 0.0]}, "atoms_A": [["Ag", 0.0, 5.05, 8.747], ["Ag", 2.053, 6.478, 7.319], ["Ag", 2.053, 6.478, 10.174], ["Ag", 2.053, 3.622, 7.319], ["Ag", 2.053, 3.622, 10.174], ["Ag", 0.0, 8.0, 8.747], ["Ag", 0.0, 2.1, 8.747], ["Ag", 0.0, 5.05, 5.798], ["Ag", 0.0, 5.05, 11.696], ["Ag", 0.0, 7.901, 5.896], ["Ag", 0.0, 7.9, 11.598], ["Ag", 0.0, 2.2, 5.896], ["Ag", 0.0, 2.199, 11.598], ["Ag", 2.053, 9.276, 7.302], ["Ag", 2.053, 9.276, 10.192], ["Ag", 2.053, 0.824, 7.302], ["Ag", 2.053, 0.824, 10.192], ["Ag", 2.053, 6.495, 4.521], ["Ag", 2.053, 3.605, 4.521], ["Ag", 2.053, 6.495, 12.972], ["Ag", 2.053, 3.605, 12.973]]}, "run_times": ["r²SCAN relaxation of a bulk crystal, in VASP (1 atoms): 16 s on 16 vCPUs (Intel Xeon).", "r²SCAN bands of a bulk crystal, in VASP (1 atoms): 154 s on 16 vCPUs (AMD EPYC).", "PBEsol relaxation of a bulk crystal, in VASP, 2 runs (1 atoms): 5 to 8 s each on 16 vCPUs (Intel Xeon).", "PBEsol bands of a bulk crystal, in VASP (1 atoms): 69 s on 16 vCPUs (AMD EPYC).", "RPBE relaxation of a bulk crystal, in VASP, 2 runs (1 atoms): 6 to 12 s each on 16 vCPUs (Intel Xeon).", "RPBE bands of a bulk crystal, in VASP (1 atoms): 113 s on 16 vCPUs (Intel Xeon).", "PBEsol bands with spin–orbit coupling of a bulk crystal, in VASP (1 atoms): 325 s on 16 vCPUs (Intel Xeon).", "PBEsol relaxation of a wire, in VASP, 2 runs (21 atoms): 148 to 554 s each on 32 vCPUs (AMD EPYC).", "r²SCAN relaxation of a wire, in VASP (21 atoms): 328 s on 32 vCPUs (AMD EPYC).", "r²SCAN single point of a wire, in VASP, 4 runs (21 atoms): 391 to 689 s each on 32 vCPUs (AMD EPYC, Intel Xeon).", "r²SCAN bands of a wire, in VASP (21 atoms): 1,037 s on 32 vCPUs (Intel Xeon).", "r²SCAN single point of a bulk crystal, in VASP (1 atoms): 40 s on 16 vCPUs (AMD EPYC).", "PBEsol bands of a wire, in VASP (21 atoms): 640 s on 32 vCPUs (AMD EPYC).", "PBEsol single point of a bulk crystal, in VASP (1 atoms): 21 s on 16 vCPUs (AMD EPYC).", "RPBE bands of a wire, in VASP (21 atoms): 533 s on 32 vCPUs (AMD EPYC).", "RPBE single point of a bulk crystal, in VASP (1 atoms): 35 s on 16 vCPUs (AMD EPYC).", "PBEsol bands with spin–orbit coupling of a wire, in VASP (21 atoms): 2,482 s on 32 vCPUs (AMD EPYC)."]}